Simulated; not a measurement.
{"step": "Ru(CH2CHCH2)2(cod)* → Ru(cyclo[CCH2CH2CHCHCH2CH2CH])(CH2CHCH2)2* + H*", "abbreviations": {"cod": "1,5-cyclooctadiene, C8H12"}, "face": "Ru(0001)", "about": "Part of a network of reactions for the thermal atomic layer deposition of Ru on itself. The slab was cut from the crystal at rev-vdW-DF2's lattice (a = 2.711, c = 4.276 Å), and is 6.4 Å thick, with its lowest 50% of atoms held. In rev-vdW-DF2's tests of this slab with Cl, CO and an adatom, a finer k-mesh than the energies' moved an energy of adsorption by up to 0.01 eV (0.5%), a wider cell (where the site was the same) by 0.01 eV (0.6%), and more held layers by 0.07 eV (3.3%), where the percentages are of those energies' mean size.", "method": "Plane-wave PAW DFT in our DFT code. rev-vdW-DF2 made the structures and vibrations, from starts that learned potentials proposed, and r²SCAN+rVV10, optB88-vdW and RPBE are single points on those structures. optB88-vdW is close kin to rev-vdW-DF2, so their agreement shows little, and RPBE has no dispersion, so it binds large fragments too weakly. A star marks what is adsorbed. Each fragment is alone in its cell on a clean face, where a film that grows is crowded and rough. Energies are electronic, with no zero-point energy unless they say so. The slab is Ru100, with its lowest 50 atoms held, in a cell of 1.59 nm² by 27.5 Å, with a dipole correction. Its k-mesh is 2×2 shifted for structures and 3×3 shifted for energies, which are extrapolated from a Gaussian smearing of 0.2 eV. Each energy had a search for lower electronic states. rev-vdW-DF2's also tested for a magnet, and the other methods have spin only where it found one. Wavenumbers are with the slab held still, so by the reduced mass the stretch of a bond to one of its atoms is too low, by up to about half where that atom is much the lighter. Reactants and products are each at their lowest found, and apart, from runs that aren't among those timed here. For a metal complex that any cycle doses, a whole silane, H2, O2, O3 and N2O, that is only among the forms in which it lands from the gas. Free molecules and solids were relaxed in rev-vdW-DF2 too, in cells and meshes of their own, and each method has one cutoff for them and the slab. Atoms count as bonded within 1.22 times the sum of their covalent radii plus 0.1 Å, and hollows of different stacking aren't told apart.", "search": "The learned potential PET-MAD began 18 scans and 40 guesses with the bonds half made, and refined the lowest, which it also tried at 24 other places. Another learned potential climbed from 32 copies of the lowest tops. DFT tried 5 of the lowest paths, and a lower one may exist. Moves between sites and conformers are taken to be faster than the step. One calculator jumped between all these structures, which is the likely cause of any warning on its trajectory's energy.", "known_errors": ["Against 15 barriers of small molecules on Ru, Rh, Ir and NiAl, derived from measurements (three are those of functionals that match molecular beams, one of them RPBE), the mean absolute error was 0.41 eV (46% of the mean size) in rev-vdW-DF2, 0.50 (55%) in r²SCAN+rVV10, 0.35 (39%) in optB88-vdW and 0.16 (18%) in RPBE. On average rev-vdW-DF2 put the 7 from the gas 0.56 eV (77%) too low, the 5 splittings on the surface 0.29 eV (31%) too low and the 3 recombinations 0.28 eV (22%) too high. In rev-vdW-DF2, 29 differences between them of over 0.2 eV (0.87 on average) were 58% off, and 86% had the right sign. So rev-vdW-DF2 missed our pass mark (0.2 eV and 25%, with differences under 50% off and 85% right in sign). RPBE met it. Trends between faces are barely tested. No measured case had a halogen, a precursor or a large ligand, or was on Mo or a silicide.", "In all 26 whole reactions that were checked against tabulated enthalpies (of metal halides, carbonyls and RuO₄), all four methods put the way from the gaseous precursor to the film too far uphill, by a mean 1.6 to 1.9 eV a molecule (47% to 57% of the mean size). Their spread doesn't show this error, and how it's shared among the steps is unknown.", "A random 162 steps were searched again on PET-MAD alone, about three times as hard and from another seed. In rev-vdW-DF2 its top was over 0.1 eV lower (about 14% of a typical barrier) in 24, and that much higher in 11. Only 10 of the lower ones were converged saddles that lead to the products, and those were at most 0.5 eV lower.", "As a test of the program alone, VASP made r²SCAN+rVV10 single points on the same structures for 1099 steps of smaller fragments without spin. Its barriers differed from our DFT code's by a mean 0.004 eV (0.6% of their mean size), and by at most 0.03."], "outcome": "The top is a saddle that was converged on DFT's forces, with a negative curvature along its mode. DFT relaxations from its two sides gave the structures before and after it. Those could stop at 0.05 eV/Å, so either may be a shelf and no true minimum.", "top_above_the_reactants_eV": {"rev-vdW-DF2": 0.7, "r²SCAN+rVV10": 0.66, "optB88-vdW": 0.84, "RPBE": 1.2, "range": "0.54 eV, 64% of their mean size (0.18 eV without RPBE)"}, "top_above_the_free_molecule_eV": {"rev-vdW-DF2": -0.77, "r²SCAN+rVV10": -1.22, "optB88-vdW": -0.61, "RPBE": 1.68, "range": "2.90 eV, 271% of their mean size (0.61 eV without RPBE)", "signs": "differ, but only by RPBE's"}, "reaction_energy_eV": {"rev-vdW-DF2": -2.4, "r²SCAN+rVV10": -2.75, "optB88-vdW": -1.92, "RPBE": -0.89, "range": "1.86 eV, 93% of their mean size (0.83 eV without RPBE)", "signs": "agree"}, "rates": {"about": "By transition-state theory, at kT/h over the highest in free energy of the top and the two sides, with no tunnelling, diffusion or count of equivalent paths. Where two fragments meet, a constant is per site, and is to be multiplied by both coverages. The adsorbate's atoms vibrate harmonically on a rigid slab, with imaginary modes and those under 50 cm⁻¹ raised to that, which understates the entropy of what is loosely bound.", "°C": [200, 300, 400], "forward": {"rev-vdW-DF2_zero_point_change_to_the_top_eV": -0.22, "rev-vdW-DF2_prefactor_over_the_top_at_300_°C_per_s": "3.7e+12", "log10_rate_constant_per_s": {"rev-vdW-DF2": [7.3, 8.3, 9.0], "r²SCAN+rVV10": [7.7, 8.6, 9.3], "optB88-vdW": [5.8, 7.1, 8.0], "RPBE": [2.0, 3.9, 5.2], "range": [5.7, 4.7, 4.1], "range_without_RPBE": [1.9, 1.5, 1.3]}}, "backward": {"rev-vdW-DF2_zero_point_change_to_the_top_eV": 0.16, "rev-vdW-DF2_prefactor_over_the_top_at_300_°C_per_s": "3.7e+13", "log10_rate_constant_per_s": {"rev-vdW-DF2": [-21.2, -15.1, -10.8], "r²SCAN+rVV10": [-24.6, -17.9, -13.2], "optB88-vdW": [-17.7, -12.2, -8.3], "RPBE": [-10.5, -6.3, -3.3], "range": [14.1, 11.6, 9.9], "range_without_RPBE": [6.9, 5.7, 4.9]}}, "from_the_gas": {"about": "Of an ideal gas that is trapped at every collision, and then either leaves or takes this step, on 15 sites a nm².", "collisions_per_site_and_s_at_10_Pa": [4700.0, 4300.0, 4000.0], "log10_chance_per_collision": {"rev-vdW-DF2": [0.0, 0.0, 0.0], "r²SCAN+rVV10": [0.0, 0.0, 0.0], "optB88-vdW": [0.0, 0.0, 0.0], "RPBE": [-20.2, -17.5, -15.5], "range": [20.2, 17.5, 15.5], "range_without_RPBE": [0.0, 0.0, 0.0]}}}, "in_rev-vdW-DF2": {"apart": {"Ru(CH2CHCH2)2(cod)*": "C to 2 Ru; H to 1 Ru; C to 1 Ru", "Ru(cyclo[CCH2CH2CHCHCH2CH2CH])(CH2CHCH2)2*": "Ru to 3 Ru; C to 1 Ru (×3); C to 2 Ru (×4); H to 1 Ru (×3)", "H*": "H to 3 Ru"}, "along_the_path": {"before": {"eV_against_the_top_on_the_structures_mesh": -0.69, "parting_C18–H19_Å": 1.11, "bonded": "C to 1 Ru (×3)"}, "top": {"eV_against_the_top_on_the_structures_mesh": 0.0, "parting_C18–H19_Å": 1.51, "bonded": "C to 1 Ru (×3); H to 1 Ru (×2); C to 2 Ru; H to 2 Ru"}, "after": {"eV_against_the_top_on_the_structures_mesh": -0.28, "parting_C18–H19_Å": 2.24, "bonded": "C to 1 Ru (×3); H to 1 Ru (×2); C to 2 Ru; H to 3 Ru"}}, "at_the_top": {"bonds_to_the_slab_Å": {"C10–Ru(s)": [2.32], "H12–Ru(s)": [1.96], "C13–Ru(s)": [2.35, 2.54], "C15–Ru(s)": [2.17], "C18–Ru(s)": [2.36], "H19–Ru(s)": [1.74, 1.98], "H36–Ru(s)": [1.99]}, "own_bonds_Å": {"Ru1–C2": 2.18, "Ru1–C5": 2.18, "C2–C5": 1.43, "Ru1–C7": 2.25, "C5–C7": 1.41, "Ru1–C10": 2.18, "C10–C13": 1.47, "Ru1–C15": 2.46, "C13–C15": 1.46, "Ru1–C18": 2.27, "Ru1–C20": 2.16, "C18–C20": 1.44, "C20–C22": 1.51, "C22–C25": 1.54, "Ru1–C28": 2.21, "C25–C28": 1.52, "Ru1–C30": 2.21, "C28–C30": 1.41, "C30–C32": 1.51, "C18–C35": 1.53, "C32–C35": 1.53}, "bader_charge_e": -0.28, "bader_charges_e": {"Ru1": 0.78, "C2": -0.1, "C5": -0.07, "C7": -0.12, "C10": -0.27, "C13": -0.15, "C15": -0.23, "C18": -0.31, "C20": -0.09, "C22": 0.06, "C25": 0.05, "C28": -0.09, "C30": -0.11, "C32": 0.05, "C35": 0.04}, "work_function_eV": {"clean": 5.29, "with_it": 4.11}, "d_band_centre_of_the_bonded_atoms_when_clean_eV": -1.46, "largest_move_of_a_slab_atom_Å": 0.13, "wavenumbers_cm-1": "666i 43 48 60 94 113 130 133 151 181 201 204 210 234 260 277 295 317 318 329 349 372 383 399 407 416 449 468 489 519 550 570 584 660 686 707 767 780 784 787 804 810 816 827 845 872 887 892 907 915 920 929 952 959 972 978 986 998 1004 1007 1040 1081 1118 1118 1138 1158 1168 1186 1202 1212 1221 1241 1271 1274 1280 1308 1312 1316 1337 1353 1354 1364 1393 1418 1428 1445 1455 1460 1464 1491 2538 2584 2742 2857 2862 2893 2902 2904 2950 2962 2970 2985 3018 3022 3028 3033 3038 3056 3070 3103 3112", "structure_Å": "Ru1 0.00 0.00 3.84; C2 -1.30 -1.09 5.20; H3 -0.76 -1.34 6.12; H4 -1.87 -1.92 4.78; C5 -1.82 0.23 5.01; H6 -2.73 0.38 4.43; C7 -1.01 1.33 5.34; H8 -0.37 1.34 6.22; H9 -1.33 2.32 5.00; C10 -1.51 -0.32 2.29; H11 -2.50 -0.68 2.58; H12 -0.88 -1.12 1.79; C13 -1.41 1.10 1.95; H14 -2.35 1.68 2.15; C15 -0.20 1.86 2.23; H16 0.78 1.36 2.40; H17 -0.29 2.87 2.64; C18 1.52 -0.96 2.45; H19 1.57 -1.90 1.27; C20 0.85 -1.91 3.30; H21 0.08 -2.53 2.81; C22 1.52 -2.62 4.46; H23 2.27 -3.33 4.07; H24 0.75 -3.23 4.95; C25 2.14 -1.64 5.48; H26 2.02 -2.06 6.49; H27 3.22 -1.54 5.32; C28 1.48 -0.27 5.45; H29 0.99 -0.01 6.39; C30 1.89 0.82 4.65; H31 1.70 1.83 5.04; C32 3.00 0.73 3.63; H33 3.99 0.84 4.12; H34 2.92 1.58 2.93; C35 2.94 -0.57 2.83; H36 3.60 -0.39 1.94; H37 3.45 -1.40 3.34; Ru(s) -1.54 -0.65 0.00; Ru(s) -2.91 1.74 0.01; Ru(s) -0.17 1.75 0.06; Ru(s) 1.22 -0.64 0.13; Ru(s) 2.59 -3.04 0.00; Ru(s) 3.92 -0.63 -0.01"}}, "notes": ["Ru(CH2CHCH2)2(cod)* is taken as it lands from the gas, with no full bond from its Ru to the slab. A form with one may be much lower, and may be the one in which it lands on another face.", "Whatever has over nine atoms other than H is in a wider cell than the rest. Each energy is taken against its own cell's clean slab.", "In RPBE the reactant lies above the free molecule at this structure, so that method's rates here mean little."], "doubts": ["Some of these results are doubtful; see the notes after them."], "notes_on_the_results": {"doubts": ["On PET-MAD the molecule broke as it landed in 13 of 112 tries, so it probably also has a faster way to split than this one."]}, "run_times": ["a search for a fragment's poses with the learned potential PET-MAD (137 atoms): 1,658 s on 16 vCPUs (Intel Xeon).", "a search for a step's saddles with the learned potential PET-MAD (137 atoms): 3,453 s on 16 vCPUs (AMD EPYC).", "rev-vdW-DF2 search for a saddle and its ends in our DFT code, with the learned potential PET-MAD choosing the steps, 2 runs (137 atoms): 1,066 to 9,312 s each on 16 vCPUs (AMD EPYC, Intel Xeon).", "rev-vdW-DF2 relaxation of a slab in our DFT code (100 atoms): 82 s on 16 vCPUs (AMD EPYC).", "rev-vdW-DF2 single point on a slab in our DFT code, with a search for lower electronic states, 3 runs (100 to 137 atoms): 43 to 1,118 s each on 16 vCPUs (AMD EPYC).", "r²SCAN+rVV10 single point on a slab in our DFT code, with a search for lower electronic states, 2 runs (100 to 137 atoms): 330 to 1,665 s each on 16 vCPUs (AMD EPYC, Intel Xeon).", "optB88-vdW single point on a slab in our DFT code, with a search for lower electronic states, 2 runs (100 to 137 atoms): 94 to 121 s each on 16 vCPUs (AMD EPYC).", "RPBE single point on a slab in our DFT code, with a search for lower electronic states, 2 runs (100 to 137 atoms): 73 to 105 s each on 16 vCPUs (AMD EPYC).", "searches for saddles and their ends with a learned potential, and not DFT (137 atoms): 22 s on one shared H100.", "rev-vdW-DF2 force constants of an adsorbate by finite differences in our DFT code, 7 runs (137 atoms): 1,162 to 3,195 s each on 16 vCPUs (AMD EPYC, Intel Xeon)."]}